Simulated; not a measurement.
{"formula": "Y3Ga4", "space_group": "Cmcm", "property": "orbital make-up of the electronic states", "method": {"name": "r²SCAN, with Löwdin's projections of the states", "program": "our DFT code", "known_error": "In our tests on 61 crystals, our DFT code and VASP agreed within 0.05 eV on a centre and 1 point on a share nine times in ten, but another choice of orbitals often changes a share by 10 to 60% of itself, and typically moves a centre by 0.1 eV, or by 0.3 for an early metal's d and 0.7 for a metal's p."}, "notes": ["Our DFT code projects the states on free atoms' orbitals, made orthogonal by Löwdin's method, and our own script averages over energy, so counts and shares are approximate.", "A shell's centre is the mean energy of the middle 80% of its filled states, over all its element's atoms, and its marks are the means around their 10% and 90% points. Its count includes its share of the bonds, so a formally empty shell has one too.", "Energies are from the Fermi level, and states are counted down to −17 eV. A shell may have gaps between its marks, so its centre is a mean and needn't be a level. Weight in a distant band can pull a mark far out, and the centre too.", "Densities of states are of both spins, and are converged to about 5%, except beside narrow peaks and in dips. Those at the Fermi level are averaged over about 0.1 eV, so beside a steep edge they take in its tail.", "The rest of the states lies in shells that aren't named, such as most elements' outer s, or in no orbital, as between the atoms. Most metals' empty p shells aren't projected on, so their neighbours' counts and shares take in part of that weight.", "The d shell of Y is wide enough to take in part of the neighbours' states, so its weight in the filled states and at the Fermi level can be too high."], "structure": {"cell": {"a": 4.14, "b": 10.805, "c": 13.89}, "sites": [["Y", "4c", 0, 0.0012, 0.25], ["Y", "8f", 0, 0.2946, 0.1013], ["Ga", "4a", 0, 0, 0], ["Ga", "4c", 0, 0.7237, 0.25], ["Ga", "8f", 0, 0.4179, 0.6009]], "relaxed_in": "r²SCAN", "starting_structure": "a calculated one from the Alexandria database"}, "values": {"filled_shells": {"Y 4d": {"electrons_per_atom": 2.0, "centre_eV": -1.74, "lower_mark_eV": -6.1, "upper_mark_eV": -0.3}, "Ga 4s": {"electrons_per_atom": 1.0, "centre_eV": -6.49, "lower_mark_eV": -9.0, "upper_mark_eV": -2.7}, "Ga 4p": {"electrons_per_atom": 2.3, "centre_eV": -2.45, "lower_mark_eV": -6.8, "upper_mark_eV": -0.5}}, "states_at_the_fermi_level_per_eV_per_atom": 0.5, "mean_states_per_eV_per_atom_in_ranges_from_the_fermi_level": {"−1.5 to 0 eV": 0.71, "−0.3 to 0 eV": 0.5, "0 to 0.3 eV": 0.67, "0 to 1.5 eV": 0.47}, "shares_at_the_fermi_level_percent": {"Y 4d": 63, "Ga 4p": 29, "Ga 4s": 2, "the rest": 5}, "states_at_the_fermi_level_per_eV_per_atom_of_its_element": {"Y 4d": 0.73, "Ga 4s": 0.022, "Ga 4p": 0.26}}, "ground_state": {"method": "r²SCAN", "program": "our DFT code", "energy_above_hull_meV_per_atom": 77, "magnetic_order": "none"}, "notes_on_the_results": {"notes": ["Within 1.5 eV of the Fermi level the density of states, per eV and atom and averaged over about 0.1 eV, is highest (0.93) at −0.40 eV. It stays above half of that from −1.93 to −0.12 eV, which reaches beyond those 1.5 eV. Within 1.5 eV of the Fermi level it is lowest (0.22) at +1.45 eV.", "The remaining notes are on the crystal's structure and ground state.", "Another structure of this formula, one from our own calculations in space group Immm, lies 75 meV per atom below the crystal."]}, "run_times": {"this_property": ["Our DFT code, r²SCAN single point with density of states (14 atoms, 243 k-points, 1,445-point k-mesh for the density of states): 69 s on 16 vCPUs (Intel Xeon)."]}}